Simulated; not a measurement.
{"film": "Rh", "face": "Rh(100)", "precursor": "[RhCl(CO)2]2", "co_reactants": ["CH3OH"], "about": "A calculated cycle of thermal atomic layer deposition (ALD), in growth on one face of the film itself, so it says nothing of nucleation on another material. Its values are calculated, and use a measurement only where they say so. The precursor and the process may never have been tried, and volatility wasn't calculated. * marks an adsorbed species, (g) a gas and (s) a solid. Formulas show which atoms are joined, and no multiple bonds.", "caveat": "In rev-vdW-DF2's tests of this slab with Cl, CO and an adatom, a finer k-mesh than the energies' moved an energy of adsorption by up to 0.01 eV (0.6%), a wider cell (where the site was the same) by 0.007 eV (0.4%), and more held layers by 0.02 eV (1.1%), where the percentages are of those energies' mean size.", "series": ["Thermal ALD on Rh(100) with CH3OH, in which the metal's precursor changes", "Thermal ALD on Rh(100) from [RhCl(CO)2]2, in which the co-reactant changes", "Thermal ALD from [RhCl(CO)2]2 and CH3OH, in which the film or its face changes"], "conditions": "[RhCl(CO)2]2 at 10 Pa for 2 s, then CH3OH at 100 Pa for 10 s, each followed by 5 s in vacuum. Single RhCl(CO)2 units are in equilibrium with larger molecules, which are taken to land as such units with no barrier.", "method": {"slab": "The slab was cut from the crystal at rev-vdW-DF2's lattice (a = 3.811 Å), and is 7.6 Å thick, with its lowest 60% of atoms held. In rev-vdW-DF2 its surface energy is 14% above that of the lowest face that was tried, (111).", "dft": "Plane-wave PAW DFT in our DFT code. Each adsorbed fragment and each step was calculated alone on a slab about 11 to 14 Å wide. Learned potentials proposed poses and paths, and rev-vdW-DF2 gave the structures and the adsorbates' harmonic vibrations. r²SCAN+rVV10, optB88-vdW and RPBE are single points on those. optB88-vdW is close kin to rev-vdW-DF2, so their agreement shows little. RPBE has no dispersion, and can leave a molecule unbound on those structures, which acts as a false barrier to its landing, so its kinetics means little for bulky precursors.", "network": "The steps were listed by rule: the loss of each ligand, the scissions of small fragments, chosen transfers of H and of ligands, and the ways to volatile products. A step outside that list may be faster. A metal complex or silane that any of our cycles doses is taken only in the pose in which it lands, even where a step makes it on the face. Some have a form that is lower by 0.2 to about 2 eV, so such a step can be far too slow. No step here joins C* to C2*, which can matter. ", "rates": "Harmonic transition-state theory, on the adsorbates' own modes less a saddle's lowest, with those under 50 cm⁻¹ raised to that, and ideal gases with their full entropy. There's no tunnelling, and equivalent paths count once. Diffusion and a molecule's landing in its adsorbed state are assumed to have no barrier. An atom joins or leaves a solid, with no barrier, as a bare adatom. On a flat face a lone one usually lies well above the solid, so the last ligand may leave more easily at a real step or island. A metal atom can also do so with one of the face's O, as at a kink, and in a further run with one halogen. Either can give etching, which may or may not be real. Where DFT's layers of a compound film's own elements, or of Al or Zn, gather into islands, atoms also pass straight between those and the solids, which can speed etching as well as growth, though a step's values are a lone adatom's. Other atoms first have to leave theirs.", "simulation": "Our own mean-field rate equations, with 15 sites a nm² and nothing fitted to measurements, ran from the clean face for up to 100 cycles. Residues can go on building up for thousands, so even a growth that isn't marked as still changing may later fall, or stop. By-products never return, one with a metal, Si or B but no C or H leaves no faster than its vapour pressure in that functional allows (where it isn't also a reactant, and the calculated solids and 100 Pa of O2 can make it up; RPBE's is often many powers of ten above the others', and can give false etching), and the face keeps its structure. In a cycle, residues stay on top and block the face, and a solid that their chemical potentials favour is only noted. The precursor was also run by itself, on the steps that all its cycles on this face share, and once more with its metal's carbides, nitrides, oxides and phosphides free to grow and one atomic layer of the film within reach. Any carbon of its own can also become graphite, with no barrier, in a third such run, and in no other. In those three its own O, and its N except on a nitride, are crowded as its other fragments are. No other solid has a surface of its own, so the model can miss the growth of an oxide that ends a real window. The cycles ended sooner only where they repeated exactly, or were very slow to integrate. Any others are marked as still changing if their deposit varied by over 5% plus 0.005 atoms a nm² in the last 30, unless they swing. A swing's mean can depend on the time steps. Bare foreign adatoms that are under 1e-20 a site name no solid, unless the face also holds islands of them, or bare carbon chains. A gas whose solids weren't calculated is assumed to have another halide's vapour pressure: RhCl3 takes RhI3's. In rev-vdW-DF2 at 300 °C, 37 pairs of one metal's like chlorides, bromides and iodides, of which at least one was under 100 Pa, differed by a mean 0.8 powers of ten (6% of the free energy of vaporisation), and Mo's and Rh's fluorides by up to 4.", "crowding": "A fragment's binding weakens as in DFT's layers of it, or of one with the same two or more atoms other than H, and steeply beyond the densest, which a small cell can make too sharp for a large ligand. Any other, and NH3, is raised by the layer's spreading pressure times its van der Waals footprint, and if it's volatile by at most its binding. Any attraction in DFT's layers is left out, unless single atoms gather into islands. A gas with a calculated vapour pressure counts as volatile above 1e-4 Pa, a sharp switch that can itself start or stop the growth. Only this cycle's own layers lend their curves, so another cycle on this face may crowd the same fragment differently. A molecule that may lie on top of the layer takes almost no room, so one that evaporates slowly can pile up past a layer. A metal complex's saddle is raised as its reactants are, and any other by the mean of its two sides. There are no hydrogen bonds between unlike species, so NH3 and H2O are hindered too much. In 5678 of our rev-vdW-DF2 calculations of a fragment or a saddle in a layer of another, made after this rule was chosen, the mean rise was 0.52 eV, and 0.80 eV by this rule, whose mean error was 0.50 eV (77% of the rises' mean size). 40% of those layers were of O, CO, Cl or F, and 75% on pure metals. A full layer can jam, since a step's products need their whole size in it, which can give a false lack of growth. Growth can be very sensitive to those sizes: making one residue 7% smaller cut one cycle's a hundredfold, and giving fragments that differ only in H their own sizes, in place of one, moved some onsets by over 200 K, in several functionals alike. The model also assumes that H crowds only H, that bare metal atoms crowd only each other, that a co-reactant's own O, N, halogen, Si, B, Al or Zn species crowd only each other (but for O beside a halide or oxide precursor), and that all the rest crowd each other. In DFT's layers those groups do crowd each other. The assumption stands in for a real layer's defects and for reactions on top of it, so the groups' amounts can add up to more than a real face holds. One further run has a single group."}, "checks_against_measurements": ["This model missed our pass mark against published processes (70% of each outcome right, and temperatures within 50 K, better than guessing their median and 75% in order). So did an earlier version, whose cases guided its changes. It ran at its own doses, on flat faces, and is fitted to no case, but wasn't built blind to any. Growth counted, self-limited or not, at any temperature that the paper tried, unless one foreign solid stayed favoured. The figures are rev-vdW-DF2's. Its new cases are too few for a pass. Of 6 processes that grew the metal, it grew it in 3, but all of those are just old cases with one more dose. In 6 that grew an oxide or a nitride, it grew no metal, but nothing else either. For 7 precursors, its temperatures of decomposition were a mean 219 K from the published ones (42% of the absolute temperature; +162 K with its sign), or 120 K (23%; +40 K) if their carbon can become graphite, against 85 K for guessing their median. Many of the published ones are only upper bounds, and one is disputed. On the old cases, which are no test of the changes, it grew the metal in 19 of the 24 that did (RPBE in 4, and rev-vdW-DF2 in 2 if every adsorbate crowds every other), and wrongly in 3 of the 11 that didn't. It was off by 78 K (16%; +58 K) in 18 lowest reported temperatures of growth, against 47 K for guessing, and by 267 K (50%; +255 K) in 8 of decomposition, or 126 K (24%; +37 K) with graphite, against 86 K. Temperatures outside 50 to 650 °C count as those ends, and without graphite 9 of the 15 precursors didn't decompose below 650 °C. Most of the processes that grew the metal burn the ligands of Ru, Rh or Ir, and none confirms the model's growth from a chloride, or of a silicide or an aluminide.", "The model also missed our pass mark on published processes for Co, Cu, Ni, Pt, W and four nitrides, with no silicide or aluminide among them. They were listed beforehand, but the model was then changed after runs on closely related cycles, and a few weren't calculated. In rev-vdW-DF2 it grew the metal in 13 of 15 that did (7 if every adsorbate crowds every other, and 4 in RPBE), though two of those were only a Cu precursor's own decomposition. The count stayed at 13 until more of nitrogen's steps were added, which made it 14, but that came after these results had been seen, so the gain is no test. It grew the metal in just 2 of 12 more that had been set aside as poorer tests. It grew a conducting nitride in 2 of 10 that did, and only from 450 °C. Of 28 that gave an oxide, another nitride or nothing, it wrongly grew the conductor in 11 (4 with that crowding), and nothing in 14. With O₂ or O₃ as the only co-reactant, all 12 processes of Co, Cu, Ni and W really gave oxides, but it gave the metal in 7. It was off by a mean 122 K (23% of the absolute temperature; +89 K with its sign) in 11 lowest reported temperatures of growth, most of all on the nitrides, against 79 K for guessing their median. In 11 temperatures of decomposition, many only bounds and none on Cu or Ni, it was off by 264 K (51%; +264 K), or 135 K (26%; +84 K) with graphite, against 66 K. Those figures count as 650 °C the 2 that didn't grow below that, and the 7 that didn't decompose (1 with graphite).", "Against the tabulated enthalpies of 26 whole reactions of 12 precursors (halides, carbonyls and RuO₄), for each molecule of precursor, the mean absolute error was 1.57 eV (47% of the mean size) in rev-vdW-DF2, 1.59 (47%) in r²SCAN+rVV10, 1.94 (57%) in optB88-vdW and 1.76 (52%) in RPBE. Every one was too far uphill in every method, so the methods' spread doesn't show this error. VASP repeated three of them in all but RPBE, and was a further 0.05 to 0.36 eV uphill (2% to 13% of the error). In rev-vdW-DF2, 93 differences between them of over 0.3 eV (5.1 on average) were 15% off, and 95% had the right sign. So rev-vdW-DF2 missed our pass mark (0.5 eV and 15%). For 3 that burn two precursors' ligands, the mean absolute error was 5.53 eV (8.9% of the mean size) in rev-vdW-DF2, 4.46 (7.1%) in r²SCAN+rVV10, 5.67 (9.1%) in optB88-vdW and 4.88 (7.8%) in RPBE. So rev-vdW-DF2 missed our pass mark (the same).", "Against 15 barriers of small molecules on Ru, Rh, Ir and NiAl, derived from measurements (three are those of functionals that match molecular beams, one of them RPBE), the mean absolute error was 0.41 eV (46% of the mean size) in rev-vdW-DF2, 0.50 (55%) in r²SCAN+rVV10, 0.35 (39%) in optB88-vdW and 0.16 (18%) in RPBE. On average rev-vdW-DF2 put the 7 from the gas 0.56 eV (77%) too low, the 5 splittings on the surface 0.29 eV (31%) too low and the 3 recombinations 0.28 eV (22%) too high. In rev-vdW-DF2, 29 differences between them of over 0.2 eV (0.87 on average) were 58% off, and 86% had the right sign. So rev-vdW-DF2 missed our pass mark (0.2 eV and 25%, with differences under 50% off and 85% right in sign). RPBE met it. Trends between faces are barely tested. No measured case had a halogen, a precursor or a large ligand, or was on Mo or a silicide.", "Against 9 binding energies of H, O and small molecules on Ru, Rh and Ir, derived from measurements, the mean absolute error was 0.33 eV (29% of the mean size) in rev-vdW-DF2, 0.49 (43%) in r²SCAN+rVV10, 0.33 (29%) in optB88-vdW and 0.29 (25%) in RPBE. In rev-vdW-DF2, all of them were too strong. RPBE's error is mostly that of NH₃ and two alkanes, which it binds too weakly or not at all. In rev-vdW-DF2, 7 differences between them of over 0.2 eV (0.61 on average) were 25% off, and 100% had the right sign. So rev-vdW-DF2 missed our pass mark (0.2 eV and 25%, with differences under 50% off and 85% right in sign). Trends between faces are barely tested. No measured case had a halogen, a precursor or a large ligand, or was on Mo or a compound."], "this_network": {"fragments": 44, "steps": {"with a saddle": 63, "with no saddle on their lowest proposed path": 3, "with an estimated top": 3, "dropped, since a fragment of theirs falls apart by itself": 2}, "layers": 11}, "how_steps_are_given": "Each functional's list is the reaction energy and the barrier (electronic, in eV), and log10 of the rate constant per second at 200, 300 and 400 °C. All are for the bare face, and count from reactants that lie apart, so crowding changes them. A rate is the constant times each reactant's coverage, and a landing's is for one site at its dose's pressure. The bonds and the prefactor are rev-vdW-DF2's, and the prefactor goes with the electronic barrier at 300 °C. The lists of fastest steps rank only scissions, chosen transfers and desorption, and not additions or most other reverse steps, which may be faster.", "cycle": {"simulation": "rev-vdW-DF2's at 200 °C", "outcome": "unlimited growth", "its last cycle's balance for each Rh atom, to two figures, without traces but with side reactions, which an endless supply of gas can make huge": "0.96 RhCl(CO)2(g) → Rh(s) + 0.49 Cl2(g) + 2 CO(g)", "doubt": "For its gases to leave at 200 °C, the model's crowding has to weaken their binding: Cl2's by at least 3.2 eV. On a real face they may stay, or react in another way.", "route": "One closed route along that cycle's net flows, for one unit of Rh. Others run beside it, so its net reaction needn't be the balance. On balance this route takes up no CH3OH.", "net": {"reaction": "RhCl(CO)2(g) → Rh(s) + 1/2 Cl2(g) + 2 CO(g)", "electronic energy, and free energy at 200, 300 and 400 °C with each gas at 1 bar, in eV": {"rev-vdW-DF2": [1.33, 0.39, 0.22, 0.04], "r²SCAN+rVV10": [1.46, 0.52, 0.35, 0.18], "optB88-vdW": [1.31, 0.38, 0.2, 0.03], "RPBE": [1.7, 0.77, 0.59, 0.42]}, "agreement": "The functionals agree on the sign at 300 °C, where they differ by up to 0.39 eV, or 115% of its mean size.", "by_other_methods": {"about": "Enthalpy at 298 K, partly from measurement. The gases and the solid's free atoms are in each method, in Gaussians, with rev-vdW-DF2's vibrations. The atoms condense by their elements' measured enthalpies of sublimation (CRC Handbook, 2000), and a compound forms from its elements in rev-vdW-DF2. It has no spin–orbit coupling, whose lowering of a heavy atom would put deposition further downhill. No rate or simulation uses it. Against the tabulated enthalpies of 12 reductions of gaseous halides and oxides by H₂, the mean absolute error was 0.46 eV (20% of the mean size) in ωB97M-V, 0.55 (23%) in ωB97M(2) and 0.35 (15%) in CCSD(T). So ωB97M-V missed our pass mark (0.5 eV and 15%). On the 26 reactions by which the slabs' methods were checked, the mean absolute error was 0.72 eV (21% of the mean size) in ωB97M-V, 0.85 (25%) in ωB97M(2) and 0.32 (9.4%) in CCSD(T). On the 3 that burn ligands, the mean absolute error was 1.68 eV (2.7% of the mean size) in ωB97M-V, 1.68 (2.7%) in ωB97M(2) and 0.32 (2.1%) in CCSD(T) (on the 1 that gave a value). No scored case had Rh or Ir.", "enthalpy_at_25_°C_eV": {"CCSD(T)": 0.54, "ωB97M-V": 0.2, "ωB97M(2)": 0.73}}}, "doses": [{"dose": "[RhCl(CO)2]2", "sum": "RhCl(CO)2(g) → Rh(s) + 1/2 Cl2(g) + 2 CO(g)", "steps": [{"step": "RhCl(CO)2(g) → RhCl(CO)2*", "rev-vdW-DF2": [-4.02, 0.0, -1.6, 0.5, 2.0], "r²SCAN+rVV10": [-4.56, 0.0, -2.8, -0.5, 1.1], "optB88-vdW": [-3.98, 0.0, -1.8, 0.4, 1.8], "RPBE": [-2.44, 0.0, 1.5, 3.0, 3.6]}, {"step": "RhCl(CO)2* → RhCl(CO)* + CO*", "rev-vdW-DF2": [-0.35, 0.05, 12.2, 12.3, 12.4], "r²SCAN+rVV10": [-0.36, 0.04, 12.4, 12.5, 12.5], "optB88-vdW": [-0.35, 0.04, 12.3, 12.4, 12.5], "RPBE": [-0.4, 0.04, 12.4, 12.4, 12.5], "bonds_at_the_saddle": "Rh–C 2.43 Å", "log10_prefactor": 12.8}, {"step": "RhCl(CO)* → RhCl* + CO*", "rev-vdW-DF2": [0.1, 0.39, 8.8, 9.5, 10.0], "r²SCAN+rVV10": [0.17, 0.36, 9.1, 9.8, 10.3], "optB88-vdW": [0.09, 0.39, 8.8, 9.5, 10.1], "RPBE": [-0.09, 0.41, 8.5, 9.3, 9.8], "bonds_at_the_saddle": "Rh–C 2.72 Å", "log10_prefactor": 12.9}, {"step": "RhCl* → Rh* + Cl*", "rev-vdW-DF2": [-0.23, 0.17, 10.5, 10.8, 11.0], "r²SCAN+rVV10": [-0.38, 0.08, 11.5, 11.7, 11.7], "optB88-vdW": [-0.2, 0.17, 10.5, 10.8, 11.0], "RPBE": [0.12, 0.41, 8.0, 8.7, 9.3], "bonds_at_the_saddle": "Rh–Cl 2.54 Å", "log10_prefactor": 12.3}, {"step": "CO* → CO(g)", "times": "2", "rev-vdW-DF2": [2.12, 2.12, -6.1, -2.3, 0.3], "r²SCAN+rVV10": [2.33, 2.33, -8.4, -4.2, -1.3], "optB88-vdW": [2.06, 2.06, -5.5, -1.8, 0.7], "RPBE": [1.66, 1.66, -1.3, 1.7, 3.7], "log10_prefactor": 16.3}, {"step": "2 Cl* → Cl2(g)", "times": "1/2", "note": "No minimum was found for Cl2*, whose pieces stand for it.", "rev-vdW-DF2": [4.83, 4.83, -35.2, -26.4, -20.2], "r²SCAN+rVV10": [5.54, 5.54, -42.8, -32.6, -25.5], "optB88-vdW": [4.77, 4.77, -34.6, -25.9, -19.8], "RPBE": [3.73, 3.73, -23.5, -16.7, -12.0], "log10_prefactor": 16.1}, {"step": "Rh* → Rh(s)", "reaction_energy_eV": {"rev-vdW-DF2": -0.83, "r²SCAN+rVV10": -0.84, "optB88-vdW": -0.76, "RPBE": -0.67}}]}]}, "competing_reactions": {"fastest_steps_of_each_reactant_and_ligand": {"RhCl(CO)2*": [{"step": "RhCl(CO)2* → RhCl(CO)* + CO*", "values": "as above"}, {"step": "RhCl(CO)2* → Rh(CO)2* + Cl*", "rev-vdW-DF2": [-0.5, 0.09, 11.5, 11.6, 11.7], "r²SCAN+rVV10": [-0.59, 0.06, 11.8, 11.9, 12.0], "optB88-vdW": [-0.47, 0.1, 11.4, 11.5, 11.7], "RPBE": [-0.42, 0.14, 10.9, 11.2, 11.3], "bonds_at_the_saddle": "Rh–Cl 3.14 Å", "log10_prefactor": 12.4}, {"step": "RhCl(CO)2* + H* → Rh(CO)2* + Cl* + H*", "note": "Its top isn't a converged saddle, but is held where a learned potential's was. No minimum was found for HCl*, whose pieces stand for it.", "rev-vdW-DF2": [-0.5, -2.2, 0.7, 2.8], "r²SCAN+rVV10": [-0.59, 1.68, -4.0, -0.8, 1.5], "optB88-vdW": [-0.47, 1.48, -1.9, 1.0, 3.0], "RPBE": [-0.42, 1.41, -1.0, 1.7, 3.6], "log10_prefactor": 14.0}, {"step": "RhCl(CO)2* → RhCl(CO)2(g)", "rev-vdW-DF2": [4.02, 4.02, -24.6, -17.2, -12.1], "r²SCAN+rVV10": [4.56, 4.56, -30.3, -22.0, -16.1], "optB88-vdW": [3.98, 3.98, -24.1, -16.9, -11.8], "RPBE": [2.44, 2.44, -7.8, -3.4, -0.3], "log10_prefactor": 18.1}], "CH3OH*": [{"step": "CH3OH* → CH3OH(g)", "rev-vdW-DF2": [0.67, 0.67, 9.3, 10.3, 11.1], "r²SCAN+rVV10": [0.83, 0.83, 7.6, 9.0, 9.9], "optB88-vdW": [0.71, 0.71, 8.9, 10.0, 10.7], "RPBE": [0.08, 0.08, 13.0, 13.1, 13.1], "log10_prefactor": 16.2}, {"step": "CH3OH* → CH3O* + H*", "rev-vdW-DF2": [-0.36, 0.46, 9.4, 9.9, 10.3], "r²SCAN+rVV10": [-0.49, 0.46, 9.4, 9.9, 10.3], "optB88-vdW": [-0.35, 0.52, 8.9, 9.5, 9.9], "RPBE": [-0.13, 0.68, 7.1, 8.0, 8.6], "bonds_at_the_saddle": "O–H 1.33 Å", "log10_prefactor": 14.0}, {"step": "CH3OH* → CH2OH* + H*", "rev-vdW-DF2": [-0.23, 0.48, 8.1, 8.7, 9.1], "r²SCAN+rVV10": [-0.34, 0.43, 8.6, 9.1, 9.5], "optB88-vdW": [-0.16, 0.58, 7.0, 7.8, 8.4], "RPBE": [0.04, 0.72, 5.6, 6.6, 7.4], "bonds_at_the_saddle": "C–H 1.45 Å", "log10_prefactor": 12.9}], "CO*": [{"step": "CO* → CO(g)", "values": "as above"}, {"step": "CO* → C* + O*", "rev-vdW-DF2": [0.24, 2.0, -8.6, -5.0, -2.5], "r²SCAN+rVV10": [0.05, 2.01, -8.7, -5.1, -2.5], "optB88-vdW": [0.37, 2.13, -10.0, -6.1, -3.4], "RPBE": [0.64, 2.31, -11.9, -7.7, -4.8], "bonds_at_the_saddle": "C–O 1.87 Å", "log10_prefactor": 12.6}]}, "the_precursor_alone": {"about": "One dose and purge of the precursor on the clean face at 400 °C, in rev-vdW-DF2's simulation.", "gases_given_off_less_taken_up_per_nm2": {"CO(g)": 5100, "RhCl(CO)2(g)": -2600, "Cl2(g)": 1300, "[RhCl(CO)2]2(g)": -4.0, "Cl(g)": 0.021}, "left_on_each_nm2": {"Cl*": 6.9}, "doubt": "For its gases to leave at 400 °C, the model's crowding has to weaken their binding: Cl2's by at least 2.6 eV. On a real face they may stay, or react in another way.", "one_of_its_routes": "RhCl(CO)2(g) → Rh(s) + 1/2 Cl2(g) + 2 CO(g)", "steps": [{"step": "RhCl(CO)2(g) → RhCl(CO)2*", "values": "as above"}, {"step": "RhCl(CO)2* → RhCl(CO)* + CO*", "values": "as above"}, {"step": "RhCl(CO)* → RhCl* + CO*", "values": "as above"}, {"step": "RhCl* → Rh* + Cl*", "values": "as above"}, {"step": "CO* → CO(g)", "times": "2", "values": "as above"}, {"step": "2 Cl* → Cl2(g)", "times": "1/2", "values": "as above"}, {"step": "Rh* → Rh(s)", "values": "as above"}]}, "by_thermodynamics": {"about": "Each reactant's most favourable overall reaction by itself or with the film, whatever its rate, among the calculated solids and this network's gases, by rev-vdW-DF2's free energy at 300 °C.", "[RhCl(CO)2]2": {"reaction": "[RhCl(CO)2]2(g) → 2 Rh(s) + 2 C(s) + 2 CO2(g) + Cl2(g)", "electronic energy, and free energy at 200, 300 and 400 °C with each gas at 1 bar, in eV": {"rev-vdW-DF2": [-0.03, -0.9, -1.07, -1.24], "r²SCAN+rVV10": [0.23, -0.64, -0.81, -0.98], "optB88-vdW": [0.19, -0.68, -0.85, -1.02], "RPBE": [0.94, 0.07, -0.1, -0.27]}, "agreement": "The functionals agree on the sign at 300 °C, where they differ by up to 0.97 eV, or 137% of its mean size."}, "CH3OH": {"reaction": "CH3OH(g) → 1/4 CO2(g) + 3/4 CH4(g) + 1/2 H2O(g)", "electronic energy, and free energy at 200, 300 and 400 °C with each gas at 1 bar, in eV": {"rev-vdW-DF2": [-0.68, -0.99, -1.04, -1.09], "r²SCAN+rVV10": [-0.7, -1.01, -1.06, -1.11], "optB88-vdW": [-0.68, -0.99, -1.04, -1.1], "RPBE": [-0.78, -1.09, -1.15, -1.2]}, "agreement": "The functionals agree on the sign at 300 °C, where they differ by up to 0.11 eV, or 10% of its mean size."}}, "decomposition_in_the_gas": {"method": "Single points in Gaussian bases in our DFT code, on PBE0-D3(BJ) structures, for the single steps that a search with the learned potential OrbMol-v2 found likeliest. Saddles have transition-state theory's rates, and bonds that break without one a ceiling, from rejoining at every collision. The rates are for 10 Pa of the vapour in 100 Pa of N2, and are forward ones alone, so less is lost where the products rejoin. Surfaces, chains and routes of several steps aren't counted, and can be far faster. Against 5 measured rates of silanes' and aluminium alkyls' eliminations at high pressure, the rates were off by a mean factor of 18.1 in ωB97M-V, 19.8 in PBE0-D3(BJ) and 86.0 in r²SCAN-D4. As free-energy barriers, in ωB97M-V, 8 differences between them of over 0.2 eV (0.68 on average) were 29% off, and 100% had the right sign. So ωB97M-V missed our pass mark (tenfold, with differences under 50% off and 85% right in sign). No transition metal's rate was checked, nor the slowing at low pressure. These rates aren't in the simulation.", "[RhCl(CO)2]2": {"fastest_at_400_°C": "Rh2Cl2(CO)4 → Rh2Cl2(CO)3 + CO", "log10 of a ceiling on the calculated channels' forward rate per second at 200, 300 and 400 °C": {"ωB97M-V": [-3.2, 0.6, 3.3], "PBE0-D3(BJ)": [-6.4, -2.0, 1.1], "r²SCAN-D4": [-8.6, -3.8, -0.5], "ωB97M(2)": [-6.1, -1.8, 1.2]}, "notes_on_the_results": {"doubts": ["The splitting of Rh2Cl2(CO)4 isn't counted as decomposition. In ωB97M-V, under 0.1% of the formula units in 10 Pa are single RhCl(CO)2 at 100 °C, and 0.156% at 400 °C. The total lacks their reactions with each other, and the oligomers' own channels, but for a neutral ligand's loss."]}}, "CH3OH": {"fastest_at_400_°C": "CH3OH → CH3 + OH", "log10 of a ceiling on the calculated channels' forward rate per second at 200, 300 and 400 °C": {"ωB97M-V": [-27.2, -20.1, -15.0], "PBE0-D3(BJ)": [-26.3, -19.3, -14.4], "r²SCAN-D4": [-24.5, -17.9, -13.2], "ωB97M(2)": [-27.5, -20.3, -15.2], "CCSD(T)": [-26.8, -19.7, -14.8]}}}}, "simulated_growth": {"about": "Simulated every 25 °C. Growth is the metal's atoms a nm² in the last cycle, and counts from 0.15. It's unlimited, as in chemical vapour deposition, if it's over 30 or if a dose of the precursor by itself still deposits over a quarter as much after 200 to 1,900 s of it, on the shared steps, which lack any traps or routes that this cycle's add. That deposit may then still be changing, by tenfold or more. What one reactant deposits otherwise is named at about that share, and etching is a net loss of the metal. Such rates assume an endless supply of gas. Self-limited growth needn't be saturated, since the cycle may clear the residues that stop a reactant by itself. A window is where growth is self-limited, the metal's share of the deposit is within 9 at.% of the film's, the precursor doesn't go on depositing with its residues, and no foreign solid is named. One is named only if it's favoured at the end of every dose (in unlimited growth, of the precursor's), among the elements and the incomplete set of compounds, nearly all binary, that were calculated. The face also has to hold over one atom a nm² of each of its foreign elements, even if only in whole ligands, so a solid may be favoured within a window too. Of several, the one that gains most for each of its atoms is named, though another may be more stable. All four functionals put every checked deposition from a halide, a carbonyl or RuO4 too far uphill, by about half of its enthalpy's mean size, so a lack of growth, or etching, may be false even where they agree.", "doubt": "The precursor's carbon has no sink in the model's main runs, so any that stays shuts the face, and limits the growth by assumption. A lack of deposition by the precursor alone, or a window's upper end, is therefore no sign that it's stable. In the other limit, if its carbon can also become graphite with no barrier, which may be too easy, the precursor alone first goes on depositing at 200 °C in rev-vdW-DF2. Only bare C atoms and chains become graphite, so any other fragments can jam the face, and delay that by over 100 K. RhCl3 (which is assumed to be as volatile as RhI3) leaves as fast as its vapour pressure in the model allows at 475 to 575 °C in rev-vdW-DF2; 550 to 650 °C in r²SCAN+rVV10; 525 to 650 °C in optB88-vdW. That rate is an upper bound, and the pressure can be several powers of ten off, so any etching, onset or end of growth there is unsure.", "rev-vdW-DF2": {"outcomes": {"50 to 175 °C": "no growth of Rh", "200 to 325 °C": "unlimited growth", "350 to 650 °C": "unlimited growth, with solid C favoured"}, "°C": [100, 150, 200, 250, 300, 350, 400], "Rh in a cycle": [0, 0.012, 0.41, 7.7, 78, 500, 1600], "Rh from the precursor alone, with no sink for its carbon": [0, 0.011, 0.39, 7.4, 78, 530, 2600], "Rh from the precursor alone, if its residues can form solids, and its carbon graphite, with no barrier": [0, 0.011, 0.39, 7.4, 78, 530, 2600], "still_changing_in_the_last_cycle": "50 and 375 °C", "earlier_cycles_that_did_grow_where_the_last_doesn't,_if_ten_or_more": {"75 °C": 12}, "C left in broken ligands by its first dose": [0, 0, 0, 0, 0, 0, 0], "at_175_°C_where_the_cycles_give_no_growth": {"left_on_each_nm2": {"Cl*": 10}, "most_limiting_step": "2 Cl* → Cl2(g), in the dose and purge of [RhCl(CO)2]2. Its barrier on the bare face is 4.83 eV. Made ten times faster both ways, it raises the growth a few cycles later from 0.072 to 0.18, the most of 6 tried that pile up no residue. Over the last 20 of 200 more cycles the mean growth is 0.18 with that haste, and 0.072 without."}}, "r²SCAN+rVV10": {"outcomes": {"50 to 225 °C": "no growth of Rh", "250 to 350 °C": "unlimited growth", "375 to 650 °C": "unlimited growth, with solid C favoured"}, "°C": [100, 150, 200, 250, 300, 350, 400], "Rh in a cycle": [0, 0, 0.0056, 0.16, 1.6, 17, 69], "Rh from the precursor alone, with no sink for its carbon": [0, 0, 0, 0.075, 1.3, 15, 120], "Rh from the precursor alone, if its residues can form solids, and its carbon graphite, with no barrier": [0, 0, 0, 0.075, 1.3, 15, 120], "still_changing_in_the_last_cycle": "75 and 400 °C", "earlier_cycles_that_did_grow_where_the_last_doesn't,_if_ten_or_more": {"100 °C": 14}, "C left in broken ligands by its first dose": [0, 0, 0, 0, 0, 0, 0], "at_225_°C_where_the_cycles_give_no_growth": {"left_on_each_nm2": {"Cl*": 10}, "most_limiting_step": "CH3OH* → CH3O* + H*, in the dose and purge of CH3OH. Its barrier on the bare face is 0.46 eV. Made ten times faster both ways, it raises the growth a few cycles later from 0.049 to 0.68, the most of 12 tried that pile up no residue. Over the last 20 of 200 more cycles the mean growth is 0.68 with that haste, and 0.049 without."}}, "optB88-vdW": {"outcomes": {"50 to 175 °C": "no growth of Rh", "200 to 300 °C": "unlimited growth", "325 to 650 °C": "unlimited growth, with solid C favoured"}, "°C": [100, 150, 200, 250, 300, 350, 400], "Rh in a cycle": [0, 0.019, 0.5, 7.0, 63, 320, 1400], "Rh from the precursor alone, with no sink for its carbon": [0, 0.011, 0.4, 6.8, 63, 400, 1900], "Rh from the precursor alone, if its residues can form solids, and its carbon graphite, with no barrier": [0, 0.011, 0.4, 6.8, 63, 400, 1900], "still_changing_in_the_last_cycle": "350 °C", "earlier_cycles_that_did_grow_where_the_last_doesn't,_if_ten_or_more": {"50 °C": 16}, "C left in broken ligands by its first dose": [0, 0, 0, 0, 0, 0, 0], "at_175_°C_where_the_cycles_give_no_growth": {"left_on_each_nm2": {"Cl*": 10}}}, "RPBE": {"outcomes": {"50 to 150 °C": "no growth of Rh", "175 to 650 °C": "unlimited growth"}, "°C": [100, 150, 200, 250, 300, 350, 400], "Rh in a cycle": [0, 0.099, 2.5, 36, 320, 1800, 6300], "Rh from the precursor alone, with no sink for its carbon": [0, 0.097, 2.5, 36, 320, 1800, 6300], "Rh from the precursor alone, if its residues can form solids, and its carbon graphite, with no barrier": [0, 0.097, 2.5, 36, 320, 1800, 6300], "C left in broken ligands by its first dose": [0, 0, 0, 0, 0, 0, 0], "at_150_°C_where_the_cycles_give_no_growth": {"left_on_each_nm2": {"Cl*": 6.9}, "most_limiting_step": "2 Cl* → Cl2(g), in the dose and purge of [RhCl(CO)2]2. Its barrier on the bare face is 3.73 eV. Made ten times faster both ways, it raises the growth a few cycles later from 0.099 to 0.31, the most of 5 tried that pile up no residue. Over the last 20 of 200 more cycles the mean growth is 0.31 with that haste, and 0.099 without."}}, "rev-vdW-DF2, if every adsorbate crowds every other": {"50 to 175 °C": "no growth of Rh", "200 to 375 °C": "unlimited growth", "400 to 650 °C": "unlimited growth, with solid C favoured"}, "rev-vdW-DF2, if a metal atom can join or leave the film with one halogen, as at a kink": {"50 to 175 °C": "no growth of Rh", "200 to 325 °C": "unlimited growth", "350 to 650 °C": "unlimited growth, with solid C favoured"}}, "one_simulated_cycle": {"about": "Cycle 21 of rev-vdW-DF2's simulation at 200 °C, on each nm². Only the largest amounts are given.", "doses": [{"dose": "[RhCl(CO)2]2", "gases_given_off_less_taken_up": {"CO(g)": 0.82, "RhCl(CO)2(g)": -0.4, "Cl2(g)": 0.19, "[RhCl(CO)2]2(g)": -0.0072}, "left_after_its_purge": {"Cl*": 10}}, {"dose": "CH3OH", "gases_given_off_less_taken_up": {"Cl2(g)": 0.015}, "left_after_its_purge": {"Cl*": 10}}]}, "simulated_window_up_to_400_°C": {"rev-vdW-DF2": "none", "r²SCAN+rVV10": "none", "optB88-vdW": "none", "RPBE": "none", "agreement": "No functional has one.", "rev-vdW-DF2, if every adsorbate crowds every other": "none", "rev-vdW-DF2, if a metal atom can join or leave the film with one halogen, as at a kink": "none"}}